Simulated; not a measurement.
{"material": "K₀.₅Ag₀.₅TaO₃/Sr₀.₅Pb₀.₅Sn₀.₂₅Ge₀.₇₅O₃ on Sr₀.₅Pb₀.₅Sn₀.₂₅Ge₀.₇₅O₃(001)", "family": "junctions of perovskite oxides", "design": {"substrate": "Sr0.5Pb0.5Sn0.25Ge0.75O3", "face": "001", "first": "K0.5Ag0.5TaO3", "second": "Sr0.5Pb0.5Sn0.25Ge0.75O3"}, "junction": "K₀.₅Ag₀.₅TaO₃/Sr₀.₅Pb₀.₅Sn₀.₂₅Ge₀.₇₅O₃ on Sr₀.₅Pb₀.₅Sn₀.₂₅Ge₀.₇₅O₃(001)", "structure": "perovskite", "substrate": "Sr₀.₅Pb₀.₅Sn₀.₂₅Ge₀.₇₅O₃", "face": "(001)", "method": {"program": "dft", "version": "0.2.0 for most permittivities and relaxations of superlattices", "settings": "PAW at 520 eV. Each layer is relaxed in r²SCAN as a strained bulk crystal. Its band edges are those of a dielectric-dependent hybrid, which is PBE0 with its share of exact exchange set once to the inverse of the layer's electronic permittivity in r²SCAN. r²SCAN adds the shifts from a finer k-mesh and from spin–orbit coupling. The potentials at the atoms of an r²SCAN superlattice line up the two layers, whose middles are held while the interfaces relax, and the barriers are the mean of its two interfaces'."}, "check_against_measurements": {"summary": "The barrier for holes was compared with five measured junctions (Schafranek et al., 2011; Treske et al., 2015; Baniecki et al., 2017; Kim et al., 2019; Hoffmann et al., 2026), which are too few for a verdict. Two of the five are photoemission values that their authors think 0.3 and 0.4 eV too small, and two more junctions were left out since laboratories disagree. Its mean error was 0.58 eV in a value, more than the measured values' mean size of 0.34 eV, and 0.43 eV in a change between two junctions, which beats predicting no change (0.73 eV) only through one of the five. Two barriers calculated as 1.1 eV were measured as 0.16 and 0.30 eV, and one calculated as −0.54 eV as 0.15 eV. HSE06, which hadn't been chosen beforehand, did better on the same five, with 0.37 eV in a value and 0.16 eV in a change. The barrier for electrons did worse than predicting no change, with a mean error of 1.2 eV on six junctions, whose values were derived from valence offsets and gaps, or from tunnelling fits that their authors call underestimates (Kim et al., 2017 and 2019; Cho et al., 2021). Alloys and the gaps are unchecked.", "properties": {"barrier for holes": {"bar": "missed, with too few cases, an error in a change of 0.43 eV, against a bar of 0.35 and 0.73 for predicting no change, and an error in a value of 0.58 eV, against a bar of 0.17", "least_change_taken_as_resolved": "0.75 eV"}}, "failed": {"barrier for electrons": "an error in a change of 0.83 eV, against a bar of 0.13 and 0.27 for predicting no change"}}, "warnings": "An alloy is one small ordered cell, the interfaces are undoped, and the atoms don't vibrate. Whether a layer could be grown, or would relax its strain, separate or take another structure, is untested. Each bulk layer keeps a centre of inversion, so a ferroelectric is calculated unpolarised. The superlattice's free planes can polarise. In five junctions with a titanate, barring their moves in the plane changed the r²SCAN line-up by up to 0.05 eV. Relaxed in the DFT code's r²SCAN, eleven alloys' lattice constants lay from 0.1% below to 0.8% above the interpolated ones, so an alloy's strains can be out by that much. Two B cations in equal amounts are in rock-salt order, whose gap may be far from a random alloy's. The layers share an AO plane at one interface and a BO₂ plane at the other, and the barriers are the mean of the two. Those planes leave no charge even where the cations' valences differ, so any electron gas is left out.", "definitions": "The barrier for electrons is the second layer's conduction edge less the first's, and that for holes is the first's valence edge less the second's. Of the four methods, the last is the result, and the only one that the check against measurements speaks of. The substrate only sets the lattice in the plane. Strain is positive under tension, against a lattice that in an alloy is interpolated linearly between calculated ones.", "barriers_from_the_first_layer_into_the_second_eV": {"r²SCAN": {"electrons": -1.032, "holes": -0.255}, "HSE06": {"electrons": -1.154, "holes": -0.535}, "dielectric-dependent hybrid": {"electrons": -1.173, "holes": -0.39}, "that hybrid with spin–orbit coupling": {"electrons": -1.07, "holes": -0.362}}, "calculated_alignment": "straddling (type I)", "layers": [{"material": "K₀.₅Ag₀.₅TaO₃", "is_an_ordered_model_of_an_alloy": true, "strains_along_the_cell_vectors_in_the_plane_percent": [-1.95, -1.95], "principal_strains_in_the_plane_percent": [-1.95, -1.95], "strain_along_the_growth_percent": 1.15, "mean_bonds_A": {"Ta–O": 1.976}, "mean_B_O_B_angles_degrees": {"in the plane": 164.8, "across the plane": 169.4}, "electronic_permittivity_r2scan": 5.37, "share_of_exact_exchange": 0.186, "orbitals_of_the_edges_r2scan": {"valence": {"O 2p": 0.473, "Ag 4d": 0.526}, "conduction": {"O 2p": 0.011, "Ta 5d": 0.965, "Ag 4d": 0.024}}, "gap_eV": {"r²SCAN": 2.315, "HSE06": 3.379, "dielectric-dependent hybrid": 3.546, "that hybrid with spin–orbit coupling": 3.393}, "structure_before_relaxing_A": {"symbols": ["O", "O", "O", "O", "O", "O", "O", "O", "O", "O", "O", "O", "Ta", "Ta", "Ta", "Ta", "K", "Ag", "K", "Ag"], "cell": [[5.489, 0.0, 0.0], [0.0, 5.489, 0.0], [0.0, 0.0, 8.010958]], "positions": [[1.235025, 1.509475, -0.200268], [3.979525, 1.235025, 0.200268], [1.509475, 4.253975, -0.200268], [4.253975, 3.979525, 0.200268], [0.274458, 0.0, 2.002739], [2.470042, 2.7445, 2.002739], [1.235025, 1.509475, 4.205747], [3.979525, 1.235025, 3.805211], [1.509475, 4.253975, 4.205747], [4.253975, 3.979525, 3.805211], [-0.274458, 0.0, 6.008218], [3.018958, 2.7445, 6.008218], [0.0, 0.0, 0.0], [2.7445, 2.7445, 0.0], [0.0, 0.0, 4.005479], [2.7445, 2.7445, 4.005479], [2.7445, 0.0, 2.002739], [0.0, 2.7445, 2.002739], [2.7445, 0.0, 6.008218], [0.0, 2.7445, 6.008218]]}, "structure_after_relaxing_A": {"symbols": ["O", "O", "O", "O", "O", "O", "O", "O", "O", "O", "O", "O", "Ta", "Ta", "Ta", "Ta", "K", "Ag", "K", "Ag"], "cell": [[5.489, 0.0, 0.0], [0.0, 5.489, 0.0], [0.0, 0.0, 8.008337]], "positions": [[1.217558, 1.526942, 7.809481], [3.958432, 1.213935, 5.7e-05], [1.530568, 4.275065, 8.00828], [4.271442, 3.962058, 0.198856], [0.095972, 0.158499, 2.002084], [2.585944, 2.648602, 2.002084], [1.217558, 1.526942, 4.203024], [3.958432, 1.213935, 4.004111], [1.530568, 4.275065, 4.004225], [4.271442, 3.962058, 3.805313], [5.393028, -0.158499, 6.006253], [2.903056, 2.840398, 6.006253], [0.0, -0.0, -0.0], [2.7445, 2.7445, -0.0], [0.0, -0.0, 4.004168], [2.7445, 2.7445, 4.004168], [2.775113, -0.030625, 2.002084], [0.021615, 2.722888, 2.002084], [2.713887, 0.030625, 6.006253], [-0.021615, 2.766112, 6.006253]]}}, {"material": "Sr₀.₅Pb₀.₅Sn₀.₂₅Ge₀.₇₅O₃", "is_an_ordered_model_of_an_alloy": true, "strains_along_the_cell_vectors_in_the_plane_percent": [0.0, 0.0], "principal_strains_in_the_plane_percent": [0.0, 0.0], "strain_along_the_growth_percent": 0.61, "mean_bonds_A": {"Sn–O": 2.041, "Ge–O": 1.919}, "mean_B_O_B_angles_degrees": {"in the plane": 171.4, "across the plane": 177.0}, "electronic_permittivity_r2scan": 4.98, "share_of_exact_exchange": 0.201, "orbitals_of_the_edges_r2scan": {"valence": {"O 2s": 0.008, "O 2p": 0.643, "Ge 4p": 0.014, "Pb 6s": 0.333}, "conduction": {"O 2s": 0.184, "O 2p": 0.181, "Sn 5s": 0.17, "Ge 4s": 0.45, "Pb 6s": 0.008}}, "gap_eV": {"r²SCAN": 1.028, "HSE06": 1.691, "dielectric-dependent hybrid": 1.984, "that hybrid with spin–orbit coupling": 1.96}, "structure_before_relaxing_A": {"symbols": ["O", "O", "O", "O", "O", "O", "O", "O", "O", "O", "O", "O", "Sn", "Ge", "Ge", "Ge", "Sr", "Pb", "Sr", "Pb"], "cell": [[5.489, 0.0, 0.0], [0.0, 5.489, 0.0], [0.0, 0.0, 7.762]], "positions": [[1.235025, 1.509475, -0.194065], [3.979525, 1.235025, 0.194065], [1.509475, 4.253975, -0.194065], [4.253975, 3.979525, 0.194065], [0.274428, 0.0, 1.9405], [2.470072, 2.7445, 1.9405], [1.235025, 1.509475, 4.075065], [3.979525, 1.235025, 3.686935], [1.509475, 4.253975, 4.075065], [4.253975, 3.979525, 3.686935], [-0.274428, 0.0, 5.8215], [3.018928, 2.7445, 5.8215], [0.0, 0.0, 0.0], [2.7445, 2.7445, 0.0], [0.0, 0.0, 3.881], [2.7445, 2.7445, 3.881], [2.7445, 0.0, 1.9405], [0.0, 2.7445, 1.9405], [2.7445, 0.0, 5.8215], [0.0, 2.7445, 5.8215]]}, "structure_after_relaxing_A": {"symbols": ["O", "O", "O", "O", "O", "O", "O", "O", "O", "O", "O", "O", "Sn", "Ge", "Ge", "Ge", "Sr", "Pb", "Sr", "Pb"], "cell": [[5.489, 0.0, 0.0], [0.0, 5.489, 0.0], [0.003111, -0.012206, 7.809009]], "positions": [[1.295521, 1.560338, 7.766369], [3.875717, 1.247215, 0.019249], [1.616394, 4.229579, 7.78976], [4.19659, 3.916456, 0.04264], [0.047486, 0.004806, 2.047774], [2.692303, 2.728627, 2.001484], [1.42522, 1.314959, 3.944367], [4.141342, 1.388971, 3.880524], [1.350769, 4.087823, 3.928485], [4.066891, 4.161835, 3.864643], [5.444624, -0.017012, 5.761235], [2.799808, 2.748167, 5.807525], [-0.0, 0.0, -0.0], [2.7445, 2.7445, 0.0], [0.001555, -0.006103, 3.904505], [2.746055, 2.738397, 3.904505], [2.745147, -0.006163, 2.016754], [0.013189, 2.741782, 2.042292], [2.746964, -0.006043, 5.792255], [-0.010079, 2.735012, 5.766718]]}}], "superlattice": {"thicknesses_A": {"K₀.₅Ag₀.₅TaO₃": 22.0, "Sr₀.₅Pb₀.₅Sn₀.₂₅Ge₀.₇₅O₃": 25.4}, "atoms_held": [1, 3, 6, 8, 11, 14, 17, 20, 23, 26, 29, 31, 34, 36, 39, 42, 45, 48, 51, 53, 56, 59, 63, 66, 70, 73, 76, 79, 82, 85, 89, 92, 95, 98, 102, 105, 108, 111, 115, 118], "structure_before_relaxing_A": {"symbols": ["O", "O", "O", "O", "O", "O", "O", "O", "O", "O", "O", "O", "O", "O", "O", "O", "O", "O", "O", "O", "O", "O", "O", "O", "O", "O", "O", "O", "O", "O", "O", "O", "O", "Ta", "Ta", "Ta", "Ta", "Ta", "Ta", "Ta", "Ta", "Ta", "Ta", "Ta", "K", "K", "K", "Ag", "Ag", "Ag", "K", "K", "Ag", "Ag", "Ag", "O", "O", "O", "O", "O", "O", "O", "O", "O", "O", "O", "O", "O", "O", "O", "O", "O", "O", "O", "O", "O", "O", "O", "O", "O", "O", "O", "O", "O", "O", "O", "O", "O", "O", "O", "O", "O", "O", "O", "Sn", "Sn", "Sn", "Ge", "Ge", "Ge", "Ge", "Ge", "Ge", "Ge", "Ge", "Ge", "Ge", "Sr", "Sr", "Sr", "Pb", "Pb", "Pb", "Sr", "Sr", "Sr", "Sr", "Pb", "Pb", "Pb"], "cell": [[5.489, 0.0, 0.0], [0.0, 5.489, 0.0], [0.010111, -0.03967, 47.402206]], "positions": [[1.227669, 1.487272, 47.20335], [1.217558, 1.526942, 7.809481], [1.217558, 1.526942, 15.817818], [3.958432, 1.213935, 8.008394], [3.958432, 1.213935, 16.016731], [1.540679, 4.235396, 47.402149], [1.530568, 4.275065, 8.00828], [1.530568, 4.275065, 16.016617], [4.271442, 3.962058, 8.207193], [4.271442, 3.962058, 16.21553], [0.095972, 0.158499, 2.002084], [0.095972, 0.158499, 10.010421], [0.095972, 0.158499, 18.018758], [2.585944, 2.648602, 2.002084], [2.585944, 2.648602, 10.010421], [2.585944, 2.648602, 18.018758], [1.217558, 1.526942, 4.203024], [1.217558, 1.526942, 12.211361], [1.217558, 1.526942, 20.219698], [3.958432, 1.213935, 4.004111], [3.958432, 1.213935, 12.012448], [3.958432, 1.213935, 20.020785], [1.530568, 4.275065, 4.004225], [1.530568, 4.275065, 12.012562], [1.530568, 4.275065, 20.020899], [4.271442, 3.962058, 3.805313], [4.271442, 3.962058, 11.81365], [4.271442, 3.962058, 19.821987], [5.393028, 5.330501, 6.006253], [5.393028, 5.330501, 14.01459], [2.903056, 2.840398, 6.006253], [2.903056, 2.840398, 14.01459], [2.903056, 2.840398, 22.022927], [-0.0, 0.0, 0.0], [5.489, 0.0, 8.008337], [5.489, 0.0, 16.016674], [2.7445, 2.7445, 8.008337], [2.7445, 2.7445, 16.016674], [5.489, 0.0, 4.004168], [5.489, 0.0, 12.012505], [5.489, 0.0, 20.020842], [2.7445, 2.7445, 4.004168], [2.7445, 2.7445, 12.012505], [2.7445, 2.7445, 20.020842], [2.775113, 5.458375, 2.002084], [2.775113, 5.458375, 10.010421], [2.775113, 5.458375, 18.018758], [0.021615, 2.722888, 2.002084], [0.021615, 2.722888, 10.010421], [0.021615, 2.722888, 18.018758], [2.713887, 0.030625, 6.006253], [2.713887, 0.030625, 14.01459], [5.467385, 2.766112, 6.006253], [5.467385, 2.766112, 14.01459], [5.467385, 2.766112, 22.022927], [1.293188, 1.569492, 23.932539], [1.296299, 1.557286, 31.741548], [1.29941, 1.545081, 39.550557], [3.876495, 1.244164, 23.994428], [3.879606, 1.231957, 31.803437], [3.882717, 1.219751, 39.612446], [3.875717, 1.247215, 0.019249], [1.614061, 4.238733, 23.95593], [1.617172, 4.226528, 31.764939], [1.620283, 4.214322, 39.573948], [4.197368, 3.913404, 24.017819], [4.200479, 3.901198, 31.826828], [4.20359, 3.888992, 39.635837], [4.19659, 3.916456, 0.04264], [0.048264, 0.001754, 26.022953], [0.051375, -0.010452, 33.831962], [0.054486, -0.022658, 41.640971], [2.693081, 2.725575, 25.976663], [2.696192, 2.71337, 33.785672], [2.699303, 2.701164, 41.594681], [1.425998, 1.311908, 27.919546], [1.429109, 1.299701, 35.728555], [1.43222, 1.287495, 43.537564], [4.14212, 1.38592, 27.855703], [4.145231, 1.373714, 35.664712], [4.148342, 1.361508, 43.473721], [1.351547, 4.084771, 27.903664], [1.354658, 4.072565, 35.712673], [1.357769, 4.060359, 43.521682], [4.067669, 4.158783, 27.839822], [4.07078, 4.146577, 35.648831], [4.073891, 4.134371, 43.45784], [5.442291, -0.007858, 21.927405], [5.445402, -0.020064, 29.736414], [5.448513, 5.45673, 37.545423], [5.451624, 5.444524, 45.354432], [2.800586, 2.745116, 29.782704], [2.803697, 2.73291, 37.591713], [2.806808, 2.720704, 45.400722], [5.489778, -0.003052, 23.975179], [5.492889, -0.015258, 31.784188], [5.496, -0.027464, 39.593197], [2.745278, 2.741448, 23.975179], [2.748389, 2.729242, 31.784188], [2.7515, 2.717036, 39.593197], [2.7445, 2.7445, -0.0], [5.491333, -0.009155, 27.879684], [5.494444, -0.021361, 35.688693], [5.497555, -0.033567, 43.497702], [2.746833, 2.735345, 27.879684], [2.749944, 2.723139, 35.688693], [2.753055, 2.710934, 43.497702], [2.745925, -0.009215, 25.991933], [2.749036, -0.021421, 33.800942], [2.752147, -0.033627, 41.609951], [0.013967, 2.738731, 26.017471], [0.017078, 2.726525, 33.82648], [0.020189, 2.714318, 41.635489], [2.744631, 0.003111, 21.958425], [2.747742, -0.009095, 29.767434], [2.750853, -0.021301, 37.576443], [2.753964, -0.033507, 45.385452], [5.479699, 2.731961, 29.741897], [5.48281, 2.719754, 37.550906], [5.485921, 2.707548, 45.359915]]}, "structure_after_relaxing_A": {"symbols": ["O", "O", "O", "O", "O", "O", "O", "O", "O", "O", "O", "O", "O", "O", "O", "O", "O", "O", "O", "O", "O", "O", "O", "O", "O", "O", "O", "O", "O", "O", "O", "O", "O", "Ta", "Ta", "Ta", "Ta", "Ta", "Ta", "Ta", "Ta", "Ta", "Ta", "Ta", "K", "K", "K", "Ag", "Ag", "Ag", "K", "K", "Ag", "Ag", "Ag", "O", "O", "O", "O", "O", "O", "O", "O", "O", "O", "O", "O", "O", "O", "O", "O", "O", "O", "O", "O", "O", "O", "O", "O", "O", "O", "O", "O", "O", "O", "O", "O", "O", "O", "O", "O", "O", "O", "O", "Sn", "Sn", "Sn", "Ge", "Ge", "Ge", "Ge", "Ge", "Ge", "Ge", "Ge", "Ge", "Ge", "Sr", "Sr", "Sr", "Pb", "Pb", "Pb", "Sr", "Sr", "Sr", "Sr", "Pb", "Pb", "Pb"], "cell": [[5.489, 0.0, 0.0], [0.0, 5.489, 0.0], [0.010111, -0.03967, 47.402206]], "positions": [[1.426605, 1.3478, 47.299387], [1.217558, 1.526942, 7.809481], [1.221108, 1.526687, 15.807007], [3.958432, 1.213935, 8.008394], [3.96568, 1.22171, 16.017705], [1.425461, 4.060048, 47.354211], [1.530568, 4.275065, 8.00828], [1.526529, 4.276157, 16.015263], [4.271442, 3.962058, 8.207193], [4.267391, 3.973872, 16.216158], [0.0541, 0.081795, 1.998042], [0.095972, 0.158499, 10.010421], [0.107564, 0.176893, 18.01045], [2.653092, 2.696425, 1.953149], [2.585944, 2.648602, 10.010421], [2.574308, 2.649828, 18.020822], [1.214557, 1.524079, 4.129386], [1.217558, 1.526942, 12.211361], [1.237621, 1.517566, 20.234231], [3.95452, 1.197701, 3.978724], [3.958432, 1.213935, 12.012448], [3.912143, 1.137111, 20.055588], [1.538455, 4.28091, 3.985517], [1.530568, 4.275065, 12.012562], [1.621155, 4.334553, 20.067461], [4.293865, 3.944371, 3.836084], [4.271442, 3.962058, 11.81365], [4.348353, 3.892543, 19.763773], [5.400781, 5.343316, 6.006179], [5.393028, 5.330501, 14.01459], [2.884805, 2.823827, 5.990913], [2.903056, 2.840398, 14.01459], [2.92997, 2.858641, 22.00761], [0.00438, 0.003985, 0.07723], [5.489, 0.0, 8.008337], [5.491325, 0.000914, 15.991802], [2.7445, 2.7445, 8.008337], [2.745935, 2.745419, 16.033113], [5.481936, -0.002761, 4.040386], [5.489, 0.0, 12.012505], [5.494258, -0.004628, 19.979116], [2.746041, 2.751412, 3.928765], [2.7445, 2.7445, 12.012505], [2.763459, 2.751783, 20.060316], [2.755966, 5.475667, 1.941606], [2.775113, 5.458375, 10.010421], [2.781536, 5.459462, 18.00105], [0.015468, 2.745266, 1.920566], [0.021615, 2.722888, 10.010421], [0.046392, 2.714478, 17.99874], [2.712663, 0.031497, 5.994058], [2.713887, 0.030625, 14.01459], [5.457545, 2.745752, 5.986192], [5.467385, 2.766112, 14.01459], [5.463521, 2.767675, 22.14295], [1.295459, 1.578512, 23.763523], [1.296299, 1.557286, 31.741548], [1.290095, 1.555614, 39.564776], [3.86694, 1.258337, 24.043309], [3.879606, 1.231957, 31.803437], [3.872903, 1.209358, 39.623009], [4.074316, 1.389569, -0.035184], [1.602923, 4.247121, 24.013254], [1.617172, 4.226528, 31.764939], [1.630749, 4.220851, 39.593919], [4.150282, 3.961868, 24.18541], [4.200479, 3.901198, 31.826828], [4.213072, 3.876954, 39.655535], [4.089169, 4.084377, 0.026375], [0.104533, 0.054057, 26.032975], [0.051375, -0.010452, 33.831962], [0.053134, -0.012321, 41.665964], [2.621389, 2.646471, 25.990196], [2.696192, 2.71337, 33.785672], [2.699072, 2.688398, 41.627699], [1.421548, 1.308509, 27.99727], [1.429109, 1.299701, 35.728555], [1.41494, 1.299364, 43.586269], [4.131435, 1.372926, 27.867624], [4.145231, 1.373714, 35.664712], [4.132399, 1.339966, 43.52729], [1.356625, 4.08417, 27.910227], [1.354658, 4.072565, 35.712673], [1.371935, 4.077317, 43.550859], [4.077476, 4.135424, 27.79035], [4.07078, 4.146577, 35.648831], [4.091966, 4.11944, 43.487714], [5.357261, -0.181013, 21.945291], [5.414081, -0.058686, 29.739044], [5.448513, 5.45673, 37.545423], [5.456908, 5.428175, 45.411503], [2.822714, 2.769041, 29.789933], [2.803697, 2.73291, 37.591713], [2.802063, 2.744018, 45.433226], [5.476386, 0.004284, 23.980119], [5.492889, -0.015258, 31.784188], [5.496651, -0.028587, 39.607312], [2.744322, 2.760596, 24.019301], [2.748389, 2.729242, 31.784188], [2.753022, 2.714743, 39.603307], [2.741058, 2.739176, 0.043564], [5.498016, -0.000477, 27.884207], [5.494444, -0.021361, 35.688693], [5.499454, -0.03625, 43.537778], [2.731945, 2.720909, 27.890957], [2.749944, 2.723139, 35.688693], [2.757929, 2.709885, 43.532835], [2.751418, -0.021501, 26.020873], [2.749036, -0.021421, 33.800942], [2.756602, -0.036376, 41.641038], [-0.004759, 2.753689, 26.016058], [0.017078, 2.726525, 33.82648], [0.027997, 2.710342, 41.662751], [2.709012, 0.05215, 22.12217], [2.751743, -0.019058, 29.776535], [2.750853, -0.021301, 37.576443], [2.75872, -0.041234, 45.425342], [5.466639, 2.740483, 29.742303], [5.48281, 2.719754, 37.550906], [5.495578, 2.705782, 45.394854]]}}, "run_times": ["r²SCAN relaxation of a strained layer in the DFT code, 4 runs (20 atoms): 32 to 132 s each on 16 vCPUs (AMD EPYC, Intel Xeon).", "r²SCAN bands and permittivity of a strained layer in the DFT code, 2 runs (20 atoms): 100 to 189 s each on 16 vCPUs (Intel Xeon).", "r²SCAN, HSE06, dielectric-dependent hybrid and spin–orbit levels of a strained layer in the DFT code, 2 runs (20 atoms): 101 to 138 s each on 16 vCPUs (Intel Xeon).", "r²SCAN relaxation of the superlattice (120 atoms): 227 s on 16 vCPUs (Intel Xeon)."]}